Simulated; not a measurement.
{"formula": "MgCrF6", "space_group": "P312", "property": "Bader charges", "method": {"name": "r²SCAN+U (U = 1 eV on Cr), with Bader's analysis of the density", "program": "our DFT code", "known_error": "In our tests on over 100 crystals, our DFT code's and VASP's mean charges of an element differed by 0.01 e in the median, and by about 0.3 e at most, in perchlorates, where our DFT code's match a calculation with all the electrons."}, "notes": ["A Bader charge is not an oxidation state: in a salt it's usually smaller, and in an alloy it also counts how the atoms share the space.", "Our own script averages the atoms' charges, and gives any maximum of the density on a bond between two like atoms of a non-metal or metalloid to those atoms.", "The remaining notes are on the crystal's structure and ground state.", "In our tests on five chlorides and bromides, the gap in r²SCAN with a U was up to 1.5 eV too narrow. We have tested no fluoride, whose gap may be several eV too narrow.", "r²SCAN+U can choose the wrong magnetic order, or give one to a crystal that really has none."], "caution": "The crystal's structure or ground state is in some doubt; see the notes after the results.", "values": {"mean_charges_e": {"Mg": 1.81, "Cr": 2.36, "F": -0.7}, "mean_basin_volumes_Å3": {"Mg": 4.6, "Cr": 6.3, "F": 13.1}}, "structure": {"cell": {"a": 4.783, "c": 4.504}, "sites": [["Mg", "1a", 0, 0, 0], ["Cr", "1d", "1/3", "2/3", 0.5], ["F", "6l", 0.0294, 0.352, 0.2614]], "relaxed_in": "r²SCAN+U (U = 1 eV on Cr)", "starting_structure": "a calculated one from the Alexandria database"}, "ground_state": {"method": "r²SCAN+U", "program": "our DFT code", "energy_above_hull_meV_per_atom": 21, "magnetic_order": "antiferromagnetic", "kind_of_order_is_decided_in_this_method": false}, "notes_on_the_results": {"notes": ["The remaining notes are on the crystal's structure and ground state.", "The crystal lies 21 meV per atom above another structure of this formula, a measured one (COD 1525281) in space group R-3.", "The magnetic order is undecided, since the lowest states are too close to rank with confidence.", "The gap depends on the order: in r²SCAN+U and on the same k-points, another state, with a net moment of 2.0 μB per formula unit, has a gap that is 0.18 eV narrower."]}, "run_times": {"this_property": ["Our DFT code, r²SCAN+U single point with Bader charges (16 atoms, 256 k-points, spin-polarised): 15 s on 16 vCPUs (AMD EPYC)."]}}